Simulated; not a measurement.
{"formula": "KCON5", "space_group": "P2_1/c", "property": "band gap", "method": {"name": "HSE06, without phonons or spin–orbit coupling, but for the values that name the coupling", "program": "dft", "known_error": "In our tests on 150 semiconductors to which it gave 1 to 4 eV, HSE06 missed the measured gap by 0.3 eV on average, and was up to about 1 eV too narrow in ionic ones."}, "notes": ["Coordinates of k are in the reciprocal axes of the conventional cell."], "structure": {"cell": {"a": 4.175, "b": 12.656, "c": 7.983, "beta": 94.68}, "sites": [["K", "4e", 0.1027, 0.2334, 0.4685], ["C", "4e", 0.2993, 0.5053, 0.66], ["O", "4e", 0.4424, 0.6789, 0.7565], ["N", "4e", 0.0639, 0.5376, 0.5445], ["N", "4e", 0.3077, 0.0262, 0.6455], ["N", "4e", 0.3504, 0.5753, 0.1792], ["N", "4e", 0.4118, 0.0908, 0.2024], ["N", "4e", 0.4718, 0.578, 0.7554]], "relaxed_in": "r²SCAN", "starting_structure": "a calculated one from the Materials Cloud three-dimensional crystals database, as copied in the data set Massive Atomic Diversity"}, "values": {"band_gap_eV": 2.41, "gap_type": "direct", "valence_top_at": "zone-boundary point k = (0.5, 0, 0)", "conduction_bottom_at": "zone-boundary point k = (0.5, 0, 0)", "least_direct_gap_eV": 2.41, "band_gap_with_spin_orbit_eV": 2.41}, "ground_state": {"method": "r²SCAN", "program": "dft", "energy_above_hull_meV_per_atom": 569, "band_gap_eV": 1.72, "magnetic_order": "none"}, "notes_on_the_results": {"notes": ["Spin–orbit coupling doesn't change the gap in r²SCAN on this structure, and so is taken not to change HSE06's."]}, "run_times": {"this_property": ["HSE06 single point with band energies (32 atoms, 24 k-points, bands at 4 k-points): 66 s on 16 vCPUs (Intel Xeon).", "r²SCAN+SOC single point with band energies (32 atoms, 24 k-points, with a search for the band edges over many further k-points): 51 s on 16 vCPUs (Intel Xeon).", "Together these used 31 vCPU-minutes.", "Of these, the runs added for a study of the band edges with spin–orbit coupling (methods run: r²SCAN+SOC) used 14 vCPU-minutes.", "A calculation may also rest on runs that weren't added for it."]}}